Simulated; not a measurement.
{"formula": "AgV(SO4)2", "space_group": "R-3", "property": "surface energy and band edges", "of": {"face": "(1 1 -2 6)", "termination": "O, with O at 0.43 Å, O at 0.55 Å, S at 0.80 Å, O at 1.21 Å and AgV at 1.73 Å beneath it as cut"}, "method": {"name": "r²SCAN+U (U = 1 eV on V) on a slab", "program": "dft"}, "notes": ["The cut isn't flat, but goes round some atoms.", "The cut breaks 16.8 Ag–O (2.78 to 3.00 Å) and 5.6 V–O (2.01 Å) bonds per nm², for the two new faces together.", "In the slab, the orbitals that have a U started from the crystal's own filling. The free atoms were slightly shaken. The outer ions' other fillings weren't searched, and one may lie lower.", "The slab is bare and stoichiometric. A learned potential (PET-OMat) chose its cut and starting positions, from which r²SCAN+U relaxed it, with its middle held.", "The remaining notes are on the crystal's structure and ground state.", "In our tests on oxides, the gap in r²SCAN with a U missed measured ones by 0.5 eV on average, and was about as often too wide as too narrow.", "r²SCAN+U can choose the wrong magnetic order, or give one to a crystal that really has none."], "caution": "Some of these results are doubtful; see the notes after them.", "values": {"surface_energy_J_per_m2": null, "ionisation_energy_eV": null, "electron_affinity_eV": null}, "structure": {"cell": {"a": 4.747, "c": 21.765}, "sites": [["Ag", "3a", 0, 0, 0], ["V", "3b", 0, 0, 0.5], ["S", "6c", 0, 0, 0.2451], ["O", "6c", 0, 0, 0.3118], ["O", "18f", 0.0215, 0.305, 0.2216]], "relaxed_in": "r²SCAN+U (U = 1 eV on V)", "starting_structure": "a calculated one from the Alexandria database", "slab": {"atoms": 72, "thickness_A": 11.9, "surface_cell": {"a": 8.22, "b": 9.09, "gamma": 72.5}}}, "ground_state": {"method": "r²SCAN+U", "program": "dft", "energy_above_hull_meV_per_atom": 7, "magnetic_order": "ferromagnetic", "kind_of_order_is_decided_in_this_method": false}, "notes_on_the_results": {"notes": ["The slab, or the cell that it's set against, may not have kept the crystal's state of spins and orbitals. So its figures are unreliable, and none is given as a value.", "The remaining notes are on the crystal's structure and ground state.", "The crystal lies 7 meV per atom above another structure of this formula, one from the Materials Project in space group C2/m.", "The magnetic order is undecided, since the lowest states are too close to rank with confidence."], "on_the_method": {"known_error": "None applies, since it gives no value."}}, "run_times": {"this_property": ["The learned potential PET-OMat, first guess at the structure, which DFT may not use (12 atoms): 10 s on 4 vCPUs (AMD EPYC).", "The learned potential PET-OMat, screening and relaxations of candidate slabs, 4 runs (at most 96 atoms): from 3.5 min (1 face) to 13 min (15 faces) on 16 vCPUs (AMD EPYC), summing to 25 min.", "r²SCAN+U relaxation in a fixed cell, 8 runs (spin-polarised): from 21 s (12 atoms, 120 k-points, 6 steps) to 7.0 min (120 atoms, 6 k-points, cell with vacuum, 9 steps) on 16 vCPUs (AMD EPYC), summing to 20 min.", "r²SCAN+U single point, 9 runs (spin-polarised): from 11 s (12 atoms, 117 k-points) to 1.8 min (120 atoms, 9 k-points, cell with vacuum) on 16 vCPUs (AMD EPYC), summing to 8.1 min.", "r²SCAN+U single point (12 atoms, 120 k-points, spin-polarised): 27 s on 4 vCPUs (AMD EPYC).", "r²SCAN+U single point with band energies, 2 runs (spin-polarised, cell with vacuum): 3.0 min (72 atoms, 15 k-points, bands at 22 k-points) and 5.1 min (120 atoms, 9 k-points, bands at 17 k-points) on 16 vCPUs (AMD EPYC).", "r²SCAN+U single point with band energies (12 atoms, 49 k-points, bands at 1 k-point, spin-polarised): 9 s on 4 vCPUs (AMD EPYC).", "HSE06 single point with band energies (12 atoms, 49 k-points, bands at 2 k-points, spin-polarised): 22 s on 16 vCPUs (AMD EPYC).", "HSE06 single point (48 atoms, 6 k-points, spin-polarised, cell with vacuum): 51 min on 16 vCPUs (AMD EPYC).", "HSE06 single point, unfinished (72 atoms, 4 k-points, spin-polarised, cell with vacuum): 6.3 h on 16 vCPUs (AMD EPYC).", "Together these used 130 vCPU-hours.", "These runs were for 3 cuts of its faces together."]}}